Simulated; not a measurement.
{"formula": "Ca3Mn2O7", "space_group": "Cmc2_1", "property": "electric field gradients and quadrupole couplings", "method": {"name": "r²SCAN+U (U = 1.7 eV on Mn)", "program": "dft", "known_error": "In our tests on 74 crystals, none a known magnet or with a U, 83 quadrupole couplings lay typically 10% from the measured ones, but small ones can be far off, and in four salts with nearly degenerate d orbitals Fe's Mössbauer splittings were mostly 1.6 to 3 times too large."}, "notes": ["The gradients are for atoms at rest. Vzz is the tensor's principal value of largest size. A coupling is the size of eQVzz/h, for the isotope's tabulated quadrupole moment Q (Stone, IAEA, INDC(NDS)-0833, 2021). A site's number counts its element's sites in the structure's order.", "The gradients are those of the magnetic state, whose order, uneven filling of the orbitals or slight distortion can give a site a gradient or an asymmetry that the structure's symmetry forbids. Where it makes a site's atoms differ, the largest is given. An NQR line leaves out the hyperfine field of that order, which would split it.", "The remaining notes are on the crystal's structure and ground state.", "In our tests on oxides, the gap in r²SCAN with a U missed measured ones by 0.5 eV on average, and was about as often too wide as too narrow.", "r²SCAN+U can choose the wrong magnetic order, or give one to a crystal that really has none."], "caution": "Some of these results are doubtful; see the notes after them.", "values": {"sites": {"Ca1": {"Vzz_1e21_V_per_m2": -2.06, "asymmetry": 0.92, "isotope": "43Ca", "quadrupole_coupling_size_MHz": 2.03, "highest_NQR_line_MHz": 0.396}, "Ca2": {"Vzz_1e21_V_per_m2": -3.18, "asymmetry": 0.76, "isotope": "43Ca", "quadrupole_coupling_size_MHz": 3.13, "highest_NQR_line_MHz": 0.63}, "Mn": {"Vzz_1e21_V_per_m2": -1.43, "asymmetry": 0.1, "Vzz_axis": "towards a neighbouring O", "isotope": "55Mn", "quadrupole_coupling_size_MHz": 11.4, "highest_NQR_line_MHz": 3.43}, "O1": {"Vzz_1e21_V_per_m2": 10.3, "asymmetry": 0.02, "isotope": "17O", "quadrupole_coupling_size_MHz": 6.38, "highest_NQR_line_MHz": 1.91}, "O2": {"Vzz_1e21_V_per_m2": 10.4, "asymmetry": 0.07, "isotope": "17O", "quadrupole_coupling_size_MHz": 6.45, "highest_NQR_line_MHz": 1.93}, "O3": {"Vzz_1e21_V_per_m2": 10.8, "asymmetry": 0.11, "isotope": "17O", "quadrupole_coupling_size_MHz": 6.67, "highest_NQR_line_MHz": 1.99}, "O4": {"Vzz_1e21_V_per_m2": 7.19, "asymmetry": 0.09, "isotope": "17O", "quadrupole_coupling_size_MHz": 4.45, "highest_NQR_line_MHz": 1.33}}}, "structure": {"cell": {"a": 19.328, "b": 5.244, "c": 5.243}, "sites": [["Ca", "4a", 0, 0.253, 0], ["Ca", "8b", 0.1866, 0.2562, 0.9436], ["Mn", "8b", 0.098, 0.2492, 0.4688], ["O", "4a", 0, 0.1929, 0.46], ["O", "8b", 0.0866, 0.4618, 0.7574], ["O", "8b", 0.108, 0.0373, 0.1822], ["O", "8b", 0.1955, 0.2913, 0.4743]], "relaxed_in": "r²SCAN+U (U = 1.7 eV on Mn)", "starting_structure": "a measured one from the Crystallography Open Database"}, "ground_state": {"method": "r²SCAN+U", "program": "dft", "energy_above_hull_meV_per_atom": 5, "magnetic_order": "antiferromagnetic"}, "notes_on_the_results": {"notes": ["Among the atoms of Mn, Vzz lies along 4 different directions.", "By Löwdin's projections, Mn's d orbitals hold 4.99 electrons, and dxy + dx²−y² − (dxz + dyz)/2 − dz² is −0.05, with z along the axis of Vzz. These counts move charge from anions to cations, so they compare only between sites with like neighbours, and to about 0.03 electron. A positive imbalance makes Vzz more positive, but uneven p orbitals, which aren't counted, often outweigh it.", "Where the asymmetry is near 1, Vzz's sign and axis say little."]}, "run_times": {"this_property": ["r²SCAN+U single point with electric field gradients (24 atoms, 160 k-points, spin-polarised): 69 s on 16 vCPUs (AMD EPYC).", "r²SCAN+U single point (24 atoms, 160 k-points, spin-polarised): 75 s on 16 vCPUs (AMD EPYC).", "Together these used 38 vCPU-minutes."]}}